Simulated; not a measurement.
{"formula": "Cs2BeF4", "space_group": "P2_1/c", "property": "point defect", "of": {"defect": "F vacancy", "site": ["F", "4e", 0.0264, 0.6589, 0.4213]}, "method": {"name": "HSE06 supercell at one k-point, with the atoms held where r²SCAN left them after a search in PBEsol, and corrected for its size", "program": "VASP 6.6.1, with our DFT code for the band gap and the permittivities, and pydefect 0.10.1 for the correction", "known_error": "Seven anion vacancies' levels were 0.5 eV from measured ones on average."}, "notes": ["The remaining notes are on the crystal's structure and ground state.", "The gap of a halide in r²SCAN is typically 25 to 35% too narrow, by our tests."], "caution": "Some of these results are doubtful; see the notes after them.", "values": {"host_band_gap_eV": 8.52, "stable_charges": [1, 0, -1], "transition_levels": [{"charges": "+1/0", "above_valence_band_eV": 7.11, "below_conduction_band_eV": 1.41}, {"charges": "0/-1", "above_valence_band_eV": 8.3, "below_conduction_band_eV": 0.22}]}, "structure": {"cell": {"a": 6, "b": 9.622, "c": 11.368, "beta": 119.51}, "sites": [["Cs", "4e", 0.1377, 0.1612, 0.4116], ["Cs", "4e", 0.4173, -0.0364, 0.1858], ["Be", "4e", 0.1757, 0.7171, 0.9063], ["F", "4e", 0.0264, 0.6589, 0.4213], ["F", "4e", -0.0186, 0.6165, 0.7962], ["F", "4e", 0.3232, 0.6384, 0.0444], ["F", "4e", 0.3689, 0.7301, 0.3625]], "relaxed_in": "r²SCAN", "starting_structure": "a guess, made by putting other elements into another crystal's structure, and relaxing or resizing it with learned potentials"}, "ground_state": {"method": "r²SCAN", "program": "our DFT code", "energy_above_hull_meV_per_atom": 23, "magnetic_order": "none"}, "notes_on_the_results": {"notes": ["Charges from +1 to −1 were calculated, in a supercell of 56 atoms whose images lie 11.3 Å apart. There, at one mean-value k-point, away from Γ, VASP relaxed seven defect structures with PBEsol, and then, with r²SCAN, the best at each charge that the defect held. A relaxation stops, often at its first step in the second functional, once it is predicted to gain under 4 meV more in the first or 8 meV in the second, and that gain is counted. One that runs out of steps may have up to 50 meV left. The size correction (after Kumagai and Oba) uses a static permittivity taken as 5.7 to 7.1 by axis. In our DFT code's perturbation theory with r²SCAN a polar vibration is too near zero in frequency to fix the permittivity, and that vibration is taken as real and very soft. Of three sites it is on the one that is lowest at a charge of +1, by 0.03 and 0.05 eV in PBEsol. Its other charges were started only there, and on another site its levels may differ. Of the four sites that F has, only three were calculated.", "VASP then ran HSE06 on three of the defect's structures and on the perfect cell, with the atoms held. Those are the states that were stable in r²SCAN or might become so, and the hybrid hasn't tested any other charge. The valence-band top is the perfect cell's highest level, moved by r²SCAN's step from its k-point to the true top, and the gap of 8.5 eV is HSE06's by our DFT code.", "As the Fermi level rises through the gap, the defect's charge goes from +1 to 0, then −1. (+1/0) lies 7.11 eV above the valence-band top and 1.41 eV below the conduction-band bottom. (0/−1) lies 8.30 eV above the valence-band top and 0.22 eV below the conduction-band bottom.", "Counting from the valence-band top, the study from r²SCAN's energies, in the same gap, has (+1/0) at 7.06 eV; (0/−1) at 8.35 eV.", "At a charge of +1, its nearest Be (at first 1.55 Å away) moves about 0.2 Å outwards. At a charge of 0, with one unpaired electron and 45% of the atoms' spin on one Be, its nearest Be (at first 1.55 Å away) moves about 0.15 Å outwards. At a charge of −1, its nearest Be (at first 1.55 Å away) moves about 0.15 Å outwards.", "HSE06 often makes so wide a gap too narrow, by a few tenths of an eV or, in the widest, by over 2 eV, so levels may lie further from one edge or both than is given, and one just inside the true gap may be missed.", "The remaining notes are on the crystal's structure and ground state.", "The crystal's relaxation moved far from the starting structure.", "The crystal lies 23 meV per atom above another structure of this formula, one from the Materials Project in space group Pnma."]}, "run_times": {"this_property": ["Our DFT code, r²SCAN single point (28 atoms, 16 k-points): 22 s on 4 vCPUs (Intel Xeon).", "Our DFT code, HSE06 single point with band energies (28 atoms, 12 k-points, bands at 1 k-point): 2.5 min on 16 vCPUs (Intel Xeon).", "Our DFT code, r²SCAN single point with band energies (28 atoms, 45 k-points, bands at 4 k-points): 13 s on 16 vCPUs (AMD EPYC).", "Our DFT code, r²SCAN DFPT Γ-point phonons, permittivity and Born charges with their ground state (28 atoms, 16 k-points, further k-points of its own for the field's response): 1.8 min on 16 vCPUs (Intel Xeon).", "pydefect, finite-size charge corrections, 8 runs: 2 s each on 4 vCPUs (AMD EPYC), summing to 16 s.", "Its runs, timed or not, include those on the perfect crystal, and the semilocal search for the defect's structures."]}}